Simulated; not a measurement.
{"formula": "CaGa6Se10", "space_group": "C2", "property": "spin–orbit splittings at the band edges", "method": {"name": "r²SCAN with spin–orbit coupling", "program": "dft", "known_error": "In our tests on 11 semiconductors with no atom heavier than tellurium, r²SCAN's split-off energies were typically 5% under the measured ones (in Carrier and Wei, arXiv:cond-mat/0403409), while its gaps are usually too narrow, and its spin splittings have had only one test against measurement (Sakano et al., arXiv:1205.3005)."}, "notes": ["The bands, and so the gap, were made self-consistent with spin–orbit coupling, with no atom moved.", "The remaining notes are on the crystal's structure and ground state.", "The gap in r²SCAN+rVV10 is typically 20 to 30% too narrow, by our tests."], "structure": {"cell": {"a": 13.613, "b": 13.5, "c": 9.466, "beta": 89.81}, "sites": [["Ca", "4c", 0.1303, -0.0018, 0.2471], ["Ga", "4c", 0.0413, 0.3384, 0.1666], ["Ga", "4c", 0.0463, 0.8224, 0.6696], ["Ga", "4c", 0.1433, 0.1455, 0.9237], ["Ga", "4c", 0.2071, 0.759, 0.3782], ["Ga", "4c", 0.2186, 0.4728, 0.3402], ["Ga", "4c", 0.245, 0.7137, 0.7571], ["Se", "2a", 0, 0.0479, 0], ["Se", "2b", 0, 0.9483, 0.5], ["Se", "4c", 0.0616, 0.5012, 0.2455], ["Se", "4c", 0.0925, 0.7855, 0.1872], ["Se", "4c", 0.0909, 0.2124, 0.331], ["Se", "4c", 0.1249, 0.3227, 0.9306], ["Se", "4c", 0.1231, 0.675, 0.5724], ["Se", "4c", 0.1759, 0.1234, 0.6713], ["Se", "4c", 0.1793, 0.8755, 0.8247], ["Se", "4c", 0.2091, 0.4131, 0.5811], ["Se", "4c", 0.22, 0.5923, 0.9362]], "relaxed_in": "r²SCAN+rVV10", "starting_structure": "a guess, made by putting other elements into another crystal's structure, and relaxing or resizing it with learned potentials"}, "values": {"r²SCAN_gap_without_the_coupling_eV": 1.94, "r²SCAN_gap_with_the_coupling_eV": 1.9, "valence_top_at": "Γ", "conduction_bottom_at": "Γ", "valence_spin_splitting_meV": 0, "valence_spin_splitting_coefficient_α_eV_Å": 0.12, "conduction_spin_splitting_meV": 0, "conduction_spin_splitting_coefficient_α_eV_Å": "under 0.05"}, "ground_state": {"method": "r²SCAN+rVV10", "program": "dft", "energy_above_hull_meV_per_atom": 8, "magnetic_order": "none"}, "notes_on_the_results": {"notes": ["Without the coupling, neither edge is a threefold level that lies clear of the other bands, so no split-off energy is given.", "Spins at the valence edge: the band's two branches lie within 1 meV of each other. Near Γ they part by 2αk, with a linear coefficient α of 0.12 eV Å roughly along [1 0 −3] and next to nothing across it. The spins keep mostly to one axis, roughly along [1 0 1]. Their component along it makes up 100% of their squared length, with each direction of k weighted by its splitting squared. Rashba's pattern makes up 50% of the spins' squared length, with the same weights.", "Spins at the conduction edge: the band's two branches lie within 1 meV of each other. Near Γ they have no splitting that is linear in k, or one with a coefficient under 0.05 eV Å. The fit gives about 0.028, which is too small to be resolved here."]}, "run_times": {"this_property": ["r²SCAN single point, 2 runs (34 atoms): 41 s (48 k-points) and 46 s (18 k-points) on 16 vCPUs (Intel Xeon).", "r²SCAN single point with band energies, 2 runs (34 atoms, 18 k-points): 49 s (bands at 5 k-points) and 89 s (bands at 48 k-points) on 16 vCPUs (Intel Xeon).", "r²SCAN+SOC single point with band energies (34 atoms, 18 k-points, with a search for the band edges over many further k-points): 9.6 min on 16 vCPUs (Intel Xeon).", "Together these used 3.6 vCPU-hours."]}}